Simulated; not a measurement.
{"material": "amorphous Sb₅₁Ge₁₇Se₂₆Te₆", "family": "infrared chalcogenide glasses", "design": {"base": "Sb", "second": "Se", "second_percent": 26, "third": "Te", "third_percent": 6, "fourth": "Ge", "fourth_percent": 17}, "nominal_atomic_percent": {"Ge": 17.0, "Sb": 51.0, "Se": 26.0, "Te": 6.0}, "method": "A learned potential (a NEP) cooled 6 melts of about 100 atoms (starting temperature 1200 K) at 0.7 K/ps, under 0.3 GPa, and another, PET-MAD, annealed them. r²SCAN+rVV10 then relaxed each glass's atoms and volume at 0 K. The melts were cooled under a load, which was chosen to bring six trial glasses near their measured densities. So fast a quench leaves more disorder than a real glass has, and the composition may really crystallise or unmix. The cells were relaxed in r²SCAN+rVV10 at one k-point, without spin, first by VASP and then more tightly by our DFT code, which moved a cell's atoms by up to 0.38 Å. The density, the neighbours, the spectrum and HSE06's levels are our DFT code's, of the cells as it left them. The moduli, the formation energy and any dielectric constant are VASP's, of the cells as VASP had left them. A cell counts as relaxed if no force is over 0.15 eV/Å. A learned potential proposes how the ions follow a strain or a field, and directions in which it slides are pinned. That can leave one cell's modulus a fifth too high. The moduli are Voigt's averages, an upper bound. Neighbours are counted within 0.4 Å of the sum of their covalent radii but not across four-membered rings, and their means are over the atoms. The mean bond length averages each kind of bond's median. The formation energy is from the elements' crystals and molecules, whose runs had their own cutoff and k-meshes, with no correction. The electrons' responses are plain r²SCAN's. The spectrum is our DFT code's, of independent electrons on a 2×2×2 mesh, with the empty bands raised by HSE06's shift. Tauc's line is fitted where α is 100,000 to 400,000 per cm. The index is at 1550 nm, from that spectrum alone. The index leaves out the defects' absorption, below the Tauc gap or under 0.25 eV in r²SCAN. A nearly gapless cell's index can be a fifth from the others'. In plain r²SCAN the mean gap of the cells is 0.42 eV at Γ, but 0.08 eV on the spectrum's mesh, so a gap at Γ can overstate a cell's band gap.", "check_against_measurements": {"summary": "Against measurements on chalcogenide films and glasses, this method's mean error, and its root-mean-square error in a change, were: density 3% low and 4% (32 cases, and 1 with no value); Young's modulus 14% low and 20% (32 cases); index 7% high and 11% (18 cases); dielectric constant κ 4% high and 24% (8 cases, and 2 with no value); Tauc gap 22% low and 29% (27 cases). Over amorphous materials of all sorts, they were 1% high and 2% for 50 bond lengths, and 1% high and 13% for 53 coordination numbers. Between like materials the Tauc gap did no better than predicting no change. There were too few cases to judge dielectric constant κ. No formation energy or thermal conductivity was compared. The check didn't have our DFT code's relaxation, spectra and levels, so the errors with those are untested.", "properties": {"density": {"bar": "met", "least_change_taken_as_resolved": "10%"}, "Young's modulus": {"bar": "missed, with an error in a change of 20%, against a bar of 13% and 44% for predicting no change", "least_change_taken_as_resolved": "22%"}, "refractive index": {"bar": "missed, with an error in a change of 11%, against a bar of 3.5% and 22% for predicting no change", "least_change_taken_as_resolved": "13%"}, "mean bond length": {"bar": "missed, with an error in a change of 2.7% among films, against a bar of 2% and 22% for predicting no change", "least_change_taken_as_resolved": "4%"}, "mean coordination number": {"bar": "missed, with an error in a change of 13% (15% among films), against a bar of 10% and 69% for predicting no change", "least_change_taken_as_resolved": "17%"}}, "failed": {"Tauc gap, between like materials": "an error in a change of 29%, against a bar of 9% and 24% for predicting no change"}}, "density_g_per_cm3": {"mean": 5.649, "standard_error": 0.047, "cells": 6}, "youngs_modulus_gpa": null, "refractive_index": {"mean": 5.012, "standard_error": 0.141, "cells": 6}, "tauc_gap_ev": {"mean": 0.346, "standard_error": 0.046, "cells": 6}, "mean_coordination": {"mean": 2.973, "standard_error": 0.035, "cells": 6}, "mean_bond_length_angstrom": {"mean": 2.721, "standard_error": 0.007, "cells": 6}, "formation_energy_ev_per_atom": {"mean": -0.002, "standard_error": 0.002, "cells": 6}, "reuss_lower_bound_on_youngs_modulus_gpa": null, "neighbours": {"Ge": {"Ge": {"number": 0.549, "median_distance_angstrom": 2.5}, "Sb": {"number": 1.373, "median_distance_angstrom": 2.695}, "Se": {"number": 1.627, "median_distance_angstrom": 2.437}, "Te": {"number": 0.196, "median_distance_angstrom": 2.691}}, "Sb": {"Ge": {"number": 0.458, "median_distance_angstrom": 2.695}, "Sb": {"number": 1.961, "median_distance_angstrom": 2.913}, "Se": {"number": 0.575, "median_distance_angstrom": 2.664}, "Te": {"number": 0.203, "median_distance_angstrom": 2.88}}, "Se": {"Ge": {"number": 1.064, "median_distance_angstrom": 2.437}, "Sb": {"number": 1.128, "median_distance_angstrom": 2.664}}, "Te": {"Ge": {"number": 0.556, "median_distance_angstrom": 2.691}, "Sb": {"number": 1.722, "median_distance_angstrom": 2.88}}}, "spectrum": {"note": "Near and below the gap it includes the defect states that so fast a quench leaves. There one cell's transition can dominate, and so coarse a mesh can exaggerate it. Points that those lowest transitions dominate are left out.", "photon_energy_ev": [0.8, 1.3, 1.8, 2.3, 2.8, 3.3], "epsilon_2": [10.698, 15.557, 17.943, 19.398, 18.991, 17.221]}, "each_cells_hse06_gap_between_levels_at_gamma_ev": [0.561, 0.61, 0.743, 0.503, 0.474, 0.703], "hse06_shift_of_the_spectrum_ev": 0.227, "each_cells_refractive_index": [5.383, 4.96, 4.327, 5.163, 5.025, 5.196], "notes_on_the_results": {"why_null": "Values of youngs_modulus_gpa and reuss_lower_bound_on_youngs_modulus_gpa that aren't known to be sound are left out.", "remarks": ["Cell 1 gave no response to a field. As VASP had left it, its gap in r²SCAN is under 0.25 eV, which is too narrow for a finite field.", "Cell 2 gave no response to a field. The electrons didn't reach self-consistency.", "Cell 3 gave no response to a field. The electrons didn't reach self-consistency.", "Cell 4 gave no response to a field. As VASP had left it, its gap in r²SCAN is under 0.25 eV, which is too narrow for a finite field.", "HSE06's highest filled and lowest empty levels at Γ may be a defect's.", "HSE06's shift is how much further apart it puts the six levels on each side of the gap, on average, than r²SCAN does.", "Tauc's line is fitted to the cells' mean r²SCAN spectrum of independent electrons, raised by HSE06's shift, where α is 100,000 to 400,000 cm⁻¹.", "The cells that have a spectrum have a mean density of 5.649 g/cm³.", "These cells' mean spectrum absorbs at the index's wavelength (α is about 90,000 cm⁻¹), so that figure is the real part."]}, "run_times": ["melt and quench on a learned NEP in LAMMPS, and an anneal on PET-MAD-S 1.6, 6 runs (99 to 101 atoms): 1,233 to 1,416 s each on 4 vCPUs (AMD EPYC).", "r²SCAN+rVV10 relaxation in our DFT code, 6 runs (99 to 101 atoms): 93 to 141 s each on 8 vCPUs (AMD EPYC).", "r²SCAN optical spectrum and HSE06 levels in our DFT code, 6 runs (99 to 101 atoms): 107 to 319 s each on 16 vCPUs (AMD EPYC, Intel Xeon)."]}